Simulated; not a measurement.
{"formula": "SnTe2Se6", "space_group": "C2/m", "property": "band gap", "method": {"name": "HSE06, without phonons or spin–orbit coupling, but for the values that name the coupling", "program": "dft"}, "notes": ["HSE06's band edges were sought on its k-mesh, at points where the ground state's bands lie at or near their edges, and where its own levels pointed to a narrower gap. So a place that symmetry doesn't fix is usually taken from those bands, and is only rough.", "The change that spin–orbit coupling makes to the gap is from HSE06 made self-consistent with it.", "Coordinates of k are in the reciprocal axes of the conventional cell."], "structure": {"cell": {"a": 16.757, "b": 3.902, "c": 7.707, "beta": 102.26}, "sites": [["Sn", "2a", 0, 0, 0], ["Te", "4i", 0.3341, 0, 0.6674], ["Se", "4i", 0.1657, 0, 0.0696], ["Se", "4i", 0.1604, 0, 0.5912], ["Se", "4i", 0.504, 0, 0.7532]], "relaxed_in": "r²SCAN+rVV10", "starting_structure": "a calculated one from the Alexandria database"}, "values": {"band_gap_eV": 0.6, "gap_type": "indirect", "valence_top_at": "zone-boundary point k = (1, 0, 0)", "conduction_bottom_at": "Γ", "least_direct_gap_eV": 1.02, "least_direct_gap_at": "near k = (0.31, 0, 0.42)", "band_gap_with_spin_orbit_eV": 0.59, "least_direct_gap_with_spin_orbit_eV": 0.91}, "ground_state": {"method": "r²SCAN+rVV10", "program": "dft", "energy_above_hull_meV_per_atom": 14, "band_gap_eV": 0.35, "band_gap_with_spin_orbit_eV": 0.34, "magnetic_order": "none"}, "notes_on_the_results": {"on_the_method": {"known_error": "In our tests on 27 semiconductors to which it gave under 1 eV, HSE06 missed the measured gap by 0.2 eV on average."}}, "run_times": {"this_property": ["HSE06 single point with band energies, 2 runs (9 atoms): 20 s (25 k-points, bands at 3 k-points) and 43 s (80 k-points, bands at 7 k-points) on 16 vCPUs (AMD EPYC).", "HSE06+SOC single point with band energies (9 atoms, 25 k-points, bands at 3 k-points): 2.6 min on 16 vCPUs (AMD EPYC).", "Together these used 58 vCPU-minutes."]}}